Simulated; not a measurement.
{"formula": "CuP3O8", "space_group": "C2/m", "property": "refractive index and optical absorption", "method": {"name": "r²SCAN by independent particles, moved to HSE06's gap, without excitons, local fields, phonons or spin–orbit coupling", "program": "dft", "known_error": "In our tests on 54 crystals with direct gaps over 1.2 eV, it missed the refractive index measured below the gap by 3% on average, while Abbe numbers were about a quarter too high, and absorption near the edge was often only half the measured."}, "notes": ["The remaining notes are on the crystal's structure and ground state.", "r²SCAN binds monovalent Cu in oxides too weakly against divalent Cu and the metal, by about 0.1 eV for each Cu atom in our test against measurement. So it makes Cu₂O unstable against CuO and Cu, though the real one is stable.", "r²SCAN puts Cu's and Ag's filled d levels too high, so such a compound's gap is typically 0.8 to 1.5 eV too narrow, and can close."], "caution": "The crystal's structure or ground state is in some doubt; see the notes after the results.", "values": {"refractive_index_at_long_wavelengths": 1.63, "electronic_permittivity": 2.66, "refractive_index_at_589_nm": 1.65, "refractive_index_at_589_nm_by_polarisation": {"at 21° from a": 1.63, "along b": 1.64, "at 32° from c": 1.67}, "birefringence_at_long_wavelengths": 0.032, "birefringence_at_589_nm": 0.034, "abbe_number": 59, "onset_of_direct_absorption_at_1_per_μm_eV": 4.73, "onset_above_band_gap_eV": 0.59, "onset_of_direct_absorption_at_10_per_μm_eV": 6.27, "direct_absorption_at_589_nm_per_μm": 0, "efficiency_of_an_ideal_solar_cell_0.5_μm_thick_by_direct_absorption_percent": 0.0}, "structure": {"cell": {"a": 7.655, "b": 4.846, "c": 8.036, "beta": 100.86}, "sites": [["Cu", "2a", 0, 0, 0], ["P", "2c", 0, 0, 0.5], ["P", "4i", 0.3156, 0, 0.3164], ["O", "4i", 0.2056, 0, 0.4593], ["O", "4i", 0.2182, 0, 0.1395], ["O", "8j", 0.0597, 0.2438, 0.6523]], "relaxed_in": "r²SCAN", "starting_structure": "a calculated one from the Open Quantum Materials Database"}, "ground_state": {"method": "r²SCAN", "program": "dft", "energy_above_hull_meV_per_atom": 77, "magnetic_order": "none"}, "notes_on_the_results": {"notes": ["Every transition is moved up by 1.50 eV, which makes the least direct gap 4.31 eV, as in HSE06. The band gap in HSE06 is 4.14 eV, and without phonons nothing is absorbed between the two.", "The transition across r²SCAN's least direct gap, at Γ, is forbidden or nearly so: its Kane energy 2|p|²/m is under 0.01 eV. No transition at that point up to 3.0 eV higher has a mean Kane energy of 1 eV.", "Direct absorption that is under 1 per μm, but can still matter in a thick piece, begins at the least direct gap of 4.31 eV.", "Some polarisation reaches 1 per μm at 4.62 eV, and at 4.91 eV all of them do, a spread of 0.30 eV. The first polarisation lies at 32° from c and the last along b, 90° apart.", "Up to 11 eV, the mean ε₂, smoothed by 0.1 eV, has peaks of 0.61 at 6.4 eV and 1.7 at 9.5 eV.", "The onsets share the error of HSE06's gap. In our tests on crystals other than halides to which it gave 4 to 6 eV, HSE06 missed 14 measured band gaps by 0.4 eV on average, nearly always too narrow, and 28 edges of absorption by as much, either way.", "The remaining notes are on the crystal's structure and ground state.", "The crystal's relaxation moved far from the starting structure."]}, "run_times": {"this_property": ["HSE06 single point with band energies (12 atoms, 64 k-points, bands at 5 k-points): 16 s on 16 vCPUs (AMD EPYC).", "r²SCAN single point with independent-particle optics (12 atoms, 108 k-points, 75 bands, k·p interpolation between the k-points): 31 s on 4 vCPUs (AMD EPYC).", "r²SCAN single point with independent-particle optics (12 atoms, 108 k-points, 1 k-point for the optics, 19 empty bands): 13 s on 4 vCPUs (AMD EPYC).", "Together these used 7.2 vCPU-minutes."]}}